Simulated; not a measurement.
{"formula": "C3H4BN2Cl3", "space_group": "P-1", "property": "effective masses", "method": {"name": "r²SCAN+rVV10 without spin–orbit coupling or phonons, as the bare bands' conductivity masses, averaged over each edge's carriers at 300 K", "program": "The DFT code and BoltzTraP2 26.3.1"}, "notes": ["A carrier's mass is the harmonic mean over directions.", "The distance to the next band is the least at one k-point, among the states within 0.1 eV of the edge.", "A density-of-states mass gives the effective density of states at 300 K, and can lie under the conductivity mass where a band isn't parabolic.", "Coordinates of k are in the reciprocal axes of the conventional cell.", "The remaining notes are on the crystal's structure and ground state.", "In a crystal of molecules, the gap in r²SCAN+rVV10 was typically 35 to 45% narrower than by G₀W₀ in our tests."], "values": {"electron_mass_mₑ": 3.3, "electron_masses_by_direction_mₑ": {"at 6° from a": 1.9, "at 12° from the normal to the ac plane": 3.9, "at 16° from the normal to the ab plane": 8.1}, "electron_density_of_states_mass_mₑ": 2.9, "effective_density_of_conduction_states_at_300_K_per_cm3": 1.3e+20, "conduction_bottom_at": "zone-boundary point k = (0.5, 0, 0)", "distance_to_the_next_conduction_band_eV": 0.11, "hole_mass_mₑ": 4.1, "hole_masses_by_direction_mₑ": {"at 10° from the normal to the ab plane": 1.9, "at 11° from [1−10]": 7.2, "at 5° from [110]": 13}, "hole_density_of_states_mass_mₑ": 4.7, "effective_density_of_valence_states_at_300_K_per_cm3": 2.6e+20, "valence_top_at": "zone-boundary point k = (0, 0, 0.5)", "distance_to_the_next_valence_band_eV": 0.1}, "structure": {"cell": {"a": 5.986, "b": 7.166, "c": 8.467, "alpha": 84.48, "beta": 80.77, "gamma": 71.25}, "sites": [["C", "2i", 0.0252, 0.1388, 0.3188], ["C", "2i", 0.0538, 0.6624, 0.6693], ["C", "2i", 0.3006, 0.74, 0.7969], ["H", "2i", 0.0198, 0.4324, 0.382], ["H", "2i", 0.1263, 0.0414, 0.7898], ["H", "2i", 0.1768, 0.0269, 0.3588], ["H", "2i", 0.4476, 0.7313, 0.8589], ["B", "2i", 0.402, 0.3688, 0.7608], ["N", "2i", 0.1318, 0.9051, 0.7619], ["N", "2i", 0.2573, 0.5884, 0.7419], ["Cl", "2i", 0.2551, 0.251, 0.9363], ["Cl", "2i", 0.2942, 0.6513, 0.2042], ["Cl", "2i", 0.4097, 0.2437, 0.5769]], "relaxed_in": "r²SCAN+rVV10", "starting_structure": "a measured one from the Crystallography Open Database"}, "ground_state": {"method": "r²SCAN+rVV10", "program": "dft", "energy_above_hull_meV_per_atom": 143, "magnetic_order": "none"}, "notes_on_the_results": {"on_the_method": {"known_error": "We have no test on crystals of molecules or on bands as narrow as its electrons' and holes', whose masses depend strongly on the functional, and whose real carriers often hop as small polarons."}}, "run_times": {"this_property": ["r²SCAN+rVV10 single point with band energies, 5 runs (26 atoms, 32 k-points): from 13 s (bands at 85 k-points) to 16 s (bands at 320 k-points) on 16 vCPUs (AMD EPYC), summing to 70 s.", "BoltzTraP2, band interpolation and Boltzmann transport (26 atoms, 4 bands, 596 irreducible k-points): 7 s on 4 vCPUs (AMD EPYC).", "Together these used 19 vCPU-minutes."]}}